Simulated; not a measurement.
{"formula": "C8H24N4O20P4", "space_group": "P-1", "property": "effective masses", "method": {"name": "r²SCAN+rVV10 without spin–orbit coupling or phonons, as the bare bands' conductivity masses, averaged over each edge's carriers at 300 K", "program": "The DFT code and BoltzTraP2 26.3.1"}, "notes": ["A carrier's mass is the harmonic mean over directions.", "The distance to the next band is the least at one k-point, among the states within 0.1 eV of the edge.", "A density-of-states mass gives the effective density of states at 300 K, and can lie under the conductivity mass where a band isn't parabolic.", "Values are capped at 50 mₑ. A heavier mass is only rough, and the interpolation's noise can make it far too light.", "Coordinates of k are in the reciprocal axes of the conventional cell.", "The remaining notes are on the crystal's structure and ground state.", "In a crystal of molecules, the gap in r²SCAN+rVV10 was typically 35 to 45% narrower than by G₀W₀ in our tests."], "structure": {"cell": {"a": 7.887, "b": 8.287, "c": 9.65, "alpha": 111.17, "beta": 106.23, "gamma": 98.68}, "sites": [["C", "2i", 0.1517, 0.3213, 0.0024], ["C", "2i", 0.2134, 0.2185, 0.8707], ["C", "2i", 0.305, 0.9974, 0.2304], ["C", "2i", 0.323, 0.1838, 0.3482], ["H", "2i", 0.0209, 0.3446, 0.9513], ["H", "2i", 0.1315, 0.0042, 0.6781], ["H", "2i", 0.1291, 0.2411, 0.0669], ["H", "2i", 0.1905, 0.213, 0.3192], ["H", "2i", 0.24, 0.8545, 0.0073], ["H", "2i", 0.2609, 0.554, 0.213], ["H", "2i", 0.2999, 0.0878, 0.5178], ["H", "2i", 0.2972, 0.5787, 0.0557], ["H", "2i", 0.3743, 0.3169, 0.5894], ["H", "2i", 0.4195, 0.4744, 0.1495], ["H", "2i", 0.4242, 0.2849, 0.3429], ["H", "2i", 0.5137, 0.1912, 0.5501], ["P", "2i", 0.1378, 0.7065, 0.4818], ["P", "2i", 0.213, 0.565, 0.7296], ["O", "2i", 0.0763, 0.3625, 0.6294], ["O", "2i", 0.0879, 0.0663, 0.7683], ["O", "2i", 0.1227, 0.6707, 0.6323], ["O", "2i", 0.1916, 0.9067, 0.5411], ["O", "2i", 0.1962, 0.6451, 0.8888], ["O", "2i", 0.2455, 0.5988, 0.4031], ["O", "2i", 0.2543, 0.9817, 0.0829], ["O", "2i", 0.3333, 0.8769, 0.2694], ["O", "2i", 0.3602, 0.2741, 0.8624], ["O", "2i", 0.3941, 0.5501, 0.7166], ["N", "2i", 0.2908, 0.4942, 0.1115], ["N", "2i", 0.3799, 0.1947, 0.5113]], "relaxed_in": "r²SCAN+rVV10", "starting_structure": "a measured one from the Crystallography Open Database"}, "values": {"electron_mass_mₑ": 17, "electron_masses_by_direction_mₑ": {"at 18° from [111]": 11, "at 8° from b": 15, "at 20° from [1−1−1]": "over 50"}, "electron_density_of_states_mass_mₑ": 8.7, "effective_density_of_conduction_states_at_300_K_per_cm3": 6.4e+20, "conduction_bottom_at": "Γ", "distance_to_the_next_conduction_band_eV": 0.03, "hole_mass_mₑ": "over 50", "hole_masses_by_direction_mₑ": {"at 3° from [011]": 28, "at 23° from the normal to the bc plane": "over 50", "at 6° from [1−11]": "over 50"}, "hole_density_of_states_mass_mₑ": 15, "effective_density_of_valence_states_at_300_K_per_cm3": 1.4e+21, "valence_top_at": "zone-boundary point k = (0, 0.5, −0.5)", "distance_to_the_next_valence_band_eV": 0.08}, "ground_state": {"method": "r²SCAN+rVV10", "program": "dft", "energy_above_hull_meV_per_atom": 91, "magnetic_order": "none"}, "notes_on_the_results": {"notes": ["Electrons, whose edge lies at Γ: 10.7 mₑ at 18° from [111], 14.7 at 8° from b and 61 at 20° from [1−1−1], with a harmonic mean of 16.8. Their density-of-states mass, with all bands and valleys, is 8.67 mₑ. At the edge's own wavevector, the next band lies 0.21 eV higher. Among the states within 0.1 eV of the edge, that vertical distance falls to about 0.03 eV.", "Holes, whose edge lies at the zone-boundary point k = (0, 0.5, −0.5): 28.0 mₑ at 3° from [011], 77 at 23° from the normal to the bc plane and 360 at 6° from [1−11], with a harmonic mean of 58. Their density-of-states mass, with all bands and valleys, is 14.8 mₑ. At the edge's own wavevector, the next band lies 0.20 eV lower. Among the states within 0.1 eV of the edge, that vertical distance falls to about 0.08 eV."], "on_the_method": {"known_error": "We have no test on crystals of molecules or on bands as narrow as its electrons' and holes', whose masses depend strongly on the functional, and whose real carriers often hop as small polarons."}}, "run_times": {"this_property": ["r²SCAN+rVV10 single point with band energies, 4 runs (60 atoms, 3×3×3 k-mesh): from 24 s (bands at 54 k-points) to 56 s (bands at 320 k-points) on 16 vCPUs (AMD EPYC), summing to 2.6 min.", "BoltzTraP2, band interpolation and Boltzmann transport (60 atoms, 8 bands, 76 irreducible k-points): 3 s on 4 vCPUs (AMD EPYC).", "Together these used 42 vCPU-minutes."]}}